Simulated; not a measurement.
{"series": "Ions by the loss of MeCp from Ti(MeCp)X3, in the gas", "what_changes": "the ligand X", "about": "These values are gathered from the members' own records, and the series may have further members that aren't given here. A pair of members is compared in the methods that have both. The methods disagree on it if two put it in opposite orders, each by more than any stated margin, and it's otherwise too close to tell if one is within that margin. Signs are counted likewise. A percentage is null where the mean size is within the margin. Agreement between methods doesn't show that they're right.", "quantities": [{"quantity": "the threshold at 0 K of dissociative attachment, with the electron on what is lost, in eV", "methods_and_checks": ["A threshold is the least energy that an electron has to bring for the parts at rest, with no barrier or resonance calculated, and a negative one means that the step gives out energy. Single points in PySCF, in a triple-zeta basis with diffuse functions (quadruple zeta for CCSD(T)), on ωB97X-D3(BJ) structures, with a shared spin–orbit shift and, unless the value is vertical, zero-point energy. A member may never have been made. Each ion has the lowest form that any start reached. Other isomers weren't searched for, and may lie lower. Thresholds of attachment aren't checked against measurements."], "members": [{"member": "e⁻ + Ti(MeCp)H3 → TiH3 + MeCp⁻ (X = H)", "note": "ωB97M-V is 0.45 eV from CCSD(T) for this value, so the main value is unsure.", "ωB97M-V": 2.18, "PBE0-D3(BJ)": 2.31, "r²SCAN-D4": 2.45, "B2GP-PLYP-D3(BJ)": 2.52, "CCSD(T)": 2.63}, {"member": "e⁻ + Ti(MeCp)F3 → TiF3 + MeCp⁻ (X = F)", "ωB97M-V": 1.4, "PBE0-D3(BJ)": 1.51, "r²SCAN-D4": 1.76, "B2GP-PLYP-D3(BJ)": 1.65}, {"member": "e⁻ + Ti(MeCp)Cl3 → TiCl3 + MeCp⁻ (X = Cl)", "ωB97M-V": 1.38, "PBE0-D3(BJ)": 1.56, "r²SCAN-D4": 1.7, "B2GP-PLYP-D3(BJ)": 1.92}, {"member": "e⁻ + Ti(MeCp)Br3 → TiBr3 + MeCp⁻ (X = Br)", "ωB97M-V": 1.43, "PBE0-D3(BJ)": 1.62, "r²SCAN-D4": 1.72, "B2GP-PLYP-D3(BJ)": 2.05}, {"member": "e⁻ + Ti(MeCp)I3 → TiI3 + MeCp⁻ (X = I)", "ωB97M-V": 1.56, "PBE0-D3(BJ)": 1.77, "r²SCAN-D4": 1.79, "B2GP-PLYP-D3(BJ)": 2.3}], "agreement": {"margin": 0.05, "all methods": {"on_each_member's_sign": {"agree": 5, "disagree": 0}, "on_each_pair's_order": {"agree": 6, "disagree": 1, "too_close_to_tell": 3}}, "PBE0-D3(BJ) against ωB97M-V": {"on_each_member's_sign": {"agree": 5, "disagree": 0}, "on_each_pair's_order": {"agree": 7, "disagree": 0, "too_close_to_tell": 3}, "mean_difference": 0.164, "mean_absolute_difference_as_percent_of_the_mean_size": 10.3, "mean_absolute_difference_in_changes_between_members_as_percent_of_their_mean_size": 14.8}, "r²SCAN-D4 against ωB97M-V": {"on_each_member's_sign": {"agree": 5, "disagree": 0}, "on_each_pair's_order": {"agree": 6, "disagree": 0, "too_close_to_tell": 4}, "mean_difference": 0.294, "mean_absolute_difference_as_percent_of_the_mean_size": 18.5, "mean_absolute_difference_in_changes_between_members_as_percent_of_their_mean_size": 17.6}, "B2GP-PLYP-D3(BJ) against ωB97M-V": {"on_each_member's_sign": {"agree": 5, "disagree": 0}, "on_each_pair's_order": {"agree": 7, "disagree": 0, "too_close_to_tell": 3}, "mean_difference": 0.498, "mean_absolute_difference_as_percent_of_the_mean_size": 31.3, "mean_absolute_difference_in_changes_between_members_as_percent_of_their_mean_size": 71.6}}}, {"quantity": "the threshold at 0 K of dissociative ionisation, in eV", "methods_and_checks": ["A threshold is the least energy that an electron has to bring for the parts at rest, with no barrier or resonance calculated, and a negative one means that the step gives out energy. Single points in PySCF, in a triple-zeta basis with diffuse functions (quadruple zeta for CCSD(T)), on ωB97X-D3(BJ) structures, with a shared spin–orbit shift and, unless the value is vertical, zero-point energy. A member may never have been made. Each ion has the lowest form that any start reached. Other isomers weren't searched for, and may lie lower. The check that follows covers only the members that are marked as within it. On 16 measured thresholds of dissociative ionisation (of halomethanes, three hydrides and three carbonyls), ωB97M-V is off by a mean of 0.25 eV (2.1%), which passes the limit of 3% that was set beforehand, as do its trends."], "members": [{"member": "e⁻ + Ti(MeCp)H3 → TiH3⁺ (rearranged) + MeCp + 2 e⁻ (X = H)", "note": "TiH3⁺ has 1 new H–H contact at a bonding distance (0.77 Å). So this value isn't comparable with an intact ion's. ωB97M-V is 0.67 eV from CCSD(T) for this value, so the main value is unsure. CCSD(T) is unsure, since its triples move it by 0.77 eV for this value.", "ωB97M-V": 10.85, "PBE0-D3(BJ)": 10.9, "r²SCAN-D4": 11.15, "B2GP-PLYP-D3(BJ)": 11.18, "CCSD(T)": 11.53}, {"member": "e⁻ + Ti(MeCp)F3 → TiF3⁺ + MeCp + 2 e⁻ (X = F)", "ωB97M-V": 12.47, "PBE0-D3(BJ)": 12.42, "r²SCAN-D4": 12.31, "B2GP-PLYP-D3(BJ)": 12.66}, {"member": "e⁻ + Ti(MeCp)Cl3 → TiCl3⁺ + MeCp + 2 e⁻ (X = Cl)", "ωB97M-V": 12.16, "PBE0-D3(BJ)": 12.08, "r²SCAN-D4": 11.87, "B2GP-PLYP-D3(BJ)": 12.33}, {"member": "e⁻ + Ti(MeCp)Br3 → TiBr3⁺ + MeCp + 2 e⁻ (X = Br)", "ωB97M-V": 11.97, "PBE0-D3(BJ)": 11.85, "r²SCAN-D4": 11.6, "B2GP-PLYP-D3(BJ)": 12.01}, {"member": "e⁻ + Ti(MeCp)I3 → TiI3⁺ + MeCp + 2 e⁻ (X = I)", "ωB97M-V": 11.78, "PBE0-D3(BJ)": 11.61, "r²SCAN-D4": 11.3, "B2GP-PLYP-D3(BJ)": 11.62}], "agreement": {"margin": 0.05, "all methods": {"on_each_member's_sign": {"agree": 5, "disagree": 0}, "on_each_pair's_order": {"agree": 10, "disagree": 0}}, "PBE0-D3(BJ) against ωB97M-V": {"on_each_member's_sign": {"agree": 5, "disagree": 0}, "on_each_pair's_order": {"agree": 10, "disagree": 0}, "mean_difference": -0.074, "mean_absolute_difference_as_percent_of_the_mean_size": 0.8, "mean_absolute_difference_in_changes_between_members_as_percent_of_their_mean_size": 14.1}, "r²SCAN-D4 against ωB97M-V": {"on_each_member's_sign": {"agree": 5, "disagree": 0}, "on_each_pair's_order": {"agree": 10, "disagree": 0}, "mean_difference": -0.2, "mean_absolute_difference_as_percent_of_the_mean_size": 2.7, "mean_absolute_difference_in_changes_between_members_as_percent_of_their_mean_size": 48.9}, "B2GP-PLYP-D3(BJ) against ωB97M-V": {"on_each_member's_sign": {"agree": 5, "disagree": 0}, "on_each_pair's_order": {"agree": 10, "disagree": 0}, "mean_difference": 0.114, "mean_absolute_difference_as_percent_of_the_mean_size": 1.5, "mean_absolute_difference_in_changes_between_members_as_percent_of_their_mean_size": 31.2}}}, {"quantity": "the threshold at 0 K of dissociative attachment, with the electron on what remains, in eV", "methods_and_checks": ["A threshold is the least energy that an electron has to bring for the parts at rest, with no barrier or resonance calculated, and a negative one means that the step gives out energy. Single points in PySCF, in a triple-zeta basis with diffuse functions (quadruple zeta for CCSD(T)), on ωB97X-D3(BJ) structures, with a shared spin–orbit shift and, unless the value is vertical, zero-point energy. A member may never have been made. Each ion has the lowest form that any start reached. Other isomers weren't searched for, and may lie lower. Thresholds of attachment aren't checked against measurements."], "members": [{"member": "e⁻ + Ti(MeCp)H3 → TiH3⁻ + MeCp (X = H)", "note": "ωB97M-V is 0.60 eV from CCSD(T) for this value, so the main value is unsure. CCSD(T) is unsure, since its triples move it by 0.66 eV for this value.", "ωB97M-V": 2.58, "PBE0-D3(BJ)": 2.67, "r²SCAN-D4": 2.81, "B2GP-PLYP-D3(BJ)": 3.08, "CCSD(T)": 3.18}, {"member": "e⁻ + Ti(MeCp)F3 → TiF3⁻ + MeCp (X = F)", "ωB97M-V": 1.94, "PBE0-D3(BJ)": 2.17, "r²SCAN-D4": 2.4, "B2GP-PLYP-D3(BJ)": 2.39}, {"member": "e⁻ + Ti(MeCp)Cl3 → TiCl3⁻ + MeCp (X = Cl)", "ωB97M-V": 0.8, "PBE0-D3(BJ)": 1.07, "r²SCAN-D4": 1.37, "B2GP-PLYP-D3(BJ)": 1.57}, {"member": "e⁻ + Ti(MeCp)Br3 → TiBr3⁻ + MeCp (X = Br)", "note": "ωB97M-V lies 0.33 eV outside the other functionals' range for this value, so the main value is unsure. In smaller compounds of transition metals where it did so, CCSD(T) usually lay towards the others.", "ωB97M-V": 0.58, "PBE0-D3(BJ)": 0.91, "r²SCAN-D4": 1.19, "B2GP-PLYP-D3(BJ)": 1.52}, {"member": "e⁻ + Ti(MeCp)I3 → TiI3⁻ + MeCp (X = I)", "note": "ωB97M-V lies 0.42 eV outside the other functionals' range for this value, so the main value is unsure. In smaller compounds of transition metals where it did so, CCSD(T) usually lay towards the others.", "ωB97M-V": 0.33, "PBE0-D3(BJ)": 0.74, "r²SCAN-D4": 0.95, "B2GP-PLYP-D3(BJ)": 1.53}], "agreement": {"margin": 0.05, "all methods": {"on_each_member's_sign": {"agree": 5, "disagree": 0}, "on_each_pair's_order": {"agree": 7, "disagree": 0, "too_close_to_tell": 3}}, "PBE0-D3(BJ) against ωB97M-V": {"on_each_member's_sign": {"agree": 5, "disagree": 0}, "on_each_pair's_order": {"agree": 10, "disagree": 0}, "mean_difference": 0.266, "mean_absolute_difference_as_percent_of_the_mean_size": 21.3, "mean_absolute_difference_in_changes_between_members_as_percent_of_their_mean_size": 12.6}, "r²SCAN-D4 against ωB97M-V": {"on_each_member's_sign": {"agree": 5, "disagree": 0}, "on_each_pair's_order": {"agree": 10, "disagree": 0}, "mean_difference": 0.498, "mean_absolute_difference_as_percent_of_the_mean_size": 40.0, "mean_absolute_difference_in_changes_between_members_as_percent_of_their_mean_size": 15.9}, "B2GP-PLYP-D3(BJ) against ωB97M-V": {"on_each_member's_sign": {"agree": 5, "disagree": 0}, "on_each_pair's_order": {"agree": 7, "disagree": 0, "too_close_to_tell": 3}, "mean_difference": 0.772, "mean_absolute_difference_as_percent_of_the_mean_size": 62.0, "mean_absolute_difference_in_changes_between_members_as_percent_of_their_mean_size": 33.1}}}]}